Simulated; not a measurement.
{"material": "RhSi on diamond(111)", "family": "contacts to diamond", "design": {"semiconductor": "diamond", "face": "(111)", "contact": "RhSi", "termination": null}, "name": "RhSi on diamond(111)", "semiconductor": "diamond", "semiconductor_face": "(111)", "contact": "RhSi", "contact_structure": "FeSi type", "contact_space_group": "P2_13", "spin": "none, so any magnetic order is left out", "terminating_element": null, "segregated_element": null, "method": "Periodic cells of alternating semiconductor and contact, each with two interfaces and its own orientation of the contact, which takes the strain. The learned potential PET-MAD chose each cell's endings and arrangement. Our DFT code then relaxed all but the semiconductor's middle in r²SCAN (PAW, 480 eV). A barrier joins r²SCAN's Fermi level to the bulk's HSE06 band edges through the electrostatic potential in that middle, with spin–orbit coupling in the valence edge. It and the interface energy are means of the cell's two interfaces. The interface energy is against the bulk semiconductor and the strained contact, whose strain energy is the learned potential's, at the chemical potentials given, which are in the middle of any range that is left free, and against the pure element for any added atoms. That with no reservoir has each cell at the potentials that favour it least, of those that the two crystals allow. A relaxation has settled once its forces are under 0.12 eV/Å and the next step promises under 0.03 eV, or once they are under 0.35 eV/Å and two steps have gained under 0.03 eV.", "check_against_measurements": {"summary": "This method failed its comparison with measurements on such contacts. Against published hole barriers of 38 contacts on bare or terminated diamond, it was 0.62 eV off (root mean square), and 0.31 eV too high on average. The difference between two contacts or terminations was 0.66 eV off, which ties with the 0.67 eV of predicting none. Compounds and interface energies are unchecked. That comparison came before terminated faces were made to keep their order, and a rerun of most of those cases was no better. The calculated gap is 5.30 eV, against a measured 5.47 (as quoted by Baumann and Nemanich, Journal of Applied Physics 83, 2072, 1998). So these values are this method's, and aren't known to be a real contact's.", "properties": {}}, "notes": ["every interface is clean and at 0 K; the search lets the outer 3 to 4 Å of each crystal mix, which for a reactive metal can take up most or all of the contact, as that may be only 11 Å thick", "the search is short and can miss the lowest arrangement, and the barriers have no image lowering or band bending", "the k-mesh is shifted to leave out the zone's centre, so states at a band's very edge aren't sampled; a negative barrier means that the Fermi level lies in the band, and its size is rough", "VASP supplied the band edges' small steps from the k-mesh to the true extrema, and the spin–orbit shift"], "caution": "Some of these results are doubtful; see the notes after them.", "electron_barrier_eV": 4.41, "hole_barrier_eV": 0.88, "hse06_band_gap_eV": 5.3, "interface_energy_J_per_m2": 3.26, "interface_energy_with_no_reservoir_J_per_m2": 3.26, "values_are": "means over the cells", "cells_without_a_result": 0, "barrier_standard_error_eV": 0.24, "barrier_standard_error_is": "from the difference between a cell's two interfaces", "chemical_potentials_against_the_elements_eV": {"C": 0.0, "Rh": -0.81, "Si": -0.81}, "cells": [{"contact_face": "(111)", "contact_strains_percent": [0.6, 0.6], "area_angstrom2": 38.4, "formula": "C140Rh20Si20", "electron_barrier_eV": 4.33, "hole_barrier_eV": 0.96, "interface_energy_J_per_m2": 3.23, "rough_electron_barriers_at_the_semiconductors_upper_and_lower_faces_from_the_field_in_its_middle_eV": [4.65, 4.01], "k_mesh": [6, 6, 1], "largest_force_eV_per_angstrom": 0.312, "relaxation_settled": true, "thickest_mixed_layer_angstrom": 0.0, "contact_atoms": 40, "contact_atoms_over_3.6_angstrom_from_the_semiconductors": 25, "structure_from_the_learned_potential": {"lattice_angstrom": [[-1.259, 6.541, 0.0], [-5.035, -4.361, 0.0], [-0.011, -2.91, 34.559]], "species": ["Si", "Rh", "Si", "Si", "Si", "Rh", "Rh", "Rh", "Si", "Rh", "C", "C", "C", "C", "C", "C", "C", "C", "C", "C", "C", "C", "C", "C", "C", "C", "C", "C", "C", "C", "C", "C", "C", "C", "C", "C", "C", "C", "C", "C", "C", "C", "C", "C", "C", "C", "C", "C", "C", "C", "C", "C", "C", "C", "C", "C", "C", "C", "C", "C", "C", "C", "C", "C", "C", "C", "C", "C", "C", "C", "C", "C", "C", "C", "C", "C", "C", "C", "C", "C", "C", "C", "C", "C", "C", "C", "C", "C", "C", "C", "C", "C", "C", "C", "C", "C", "C", "C", "C", "C", "C", "C", "C", "C", "C", "C", "C", "C", "C", "C", "C", "C", "C", "C", "C", "C", "C", "C", "C", "C", "C", "C", "C", "C", "C", "C", "C", "C", "C", "C", "C", "C", "C", "C", "C", "C", "C", "C", "C", "C", "C", "C", "C", "C", "C", "C", "C", "C", "C", "C", "Si", "Si", "Si", "Si", "Rh", "Rh", "Rh", "Rh", "Si", "Si", "Si", "Rh", "Rh", "Rh", "Si", "Rh", "Si", "Si", "Si", "Rh", "Rh", "Rh", "Si", "Rh", "Si", "Si", "Si", "Rh", "Rh", "Rh"], "cartesian_positions_angstrom": [[-1.253, 2.173, -12.606], [-2.512, -1.46, -12.654], [-1.473, 4.863, -11.628], [-3.474, 0.635, -11.625], [-5.106, 3.203, -11.623], [-1.155, 0.495, -10.774], [-2.76, 2.925, -10.775], [-4.885, -1.26, -10.776], [-2.511, -1.462, -10.276], [-5.032, 1.448, -10.034], [-1.262, 0.706, -8.553], [-2.517, 2.916, -8.554], [-5.012, -1.46, -8.556], [-2.514, -1.461, -8.426], [-1.22, 5.105, -8.388], [-5.031, 2.861, -8.389], [-3.808, 0.745, -8.382], [-5.038, -2.92, -8.064], [-2.513, 1.458, -8.061], [-1.24, 3.626, -8.063], [-1.244, -0.724, -7.988], [-3.768, 3.612, -7.988], [-3.785, -0.726, -7.989], [-5.033, 1.451, -7.844], [-5.038, -2.907, -6.437], [-2.509, 1.453, -6.434], [-1.249, 3.632, -6.437], [-1.251, -0.724, -6.415], [-3.769, 3.624, -6.414], [-3.779, -0.728, -6.414], [-5.032, 1.453, -6.332], [-1.255, 2.183, -5.932], [-2.514, 0.001, -5.918], [-2.508, 4.356, -5.921], [-3.776, -2.187, -5.923], [-3.761, 2.178, -5.893], [-0.003, 0.008, -5.895], [-5.032, -0.01, -5.892], [-1.257, 2.182, -4.373], [-2.512, 4.36, -4.37], [-2.514, 0.0, -4.368], [-3.773, -2.184, -4.372], [-3.764, 2.18, -4.357], [-0.005, 0.006, -4.358], [-5.035, -0.01, -4.356], [-5.032, -1.462, -3.856], [-1.257, 5.087, -3.854], [-3.772, 0.723, -3.854], [-5.032, 2.906, -3.855], [-1.26, 0.732, -3.855], [-2.51, 2.909, -3.856], [-2.514, -1.456, -3.863], [-5.036, -1.454, -2.313], [-1.259, 5.088, -2.313], [-3.777, 0.727, -2.313], [-5.036, 2.907, -2.313], [-1.259, 0.727, -2.313], [-2.518, 2.907, -2.313], [-2.518, -1.454, -2.313], [-3.777, -0.727, -1.799], [-5.036, 1.454, -1.799], [-2.518, 1.454, -1.799], [-3.777, 3.634, -1.799], [-5.036, -2.907, -1.799], [-1.259, 3.634, -1.799], [-1.259, -0.727, -1.799], [-3.777, -0.727, -0.257], [-5.036, 1.454, -0.257], [-2.518, 1.454, -0.257], [-3.777, 3.634, -0.257], [-5.036, -2.907, -0.257], [-1.259, 3.634, -0.257], [-1.259, -0.727, -0.257], [-2.518, 0.0, 0.257], [-3.777, 2.18, 0.257], [-1.259, 2.18, 0.257], [-2.518, 4.361, 0.257], [-3.777, -2.18, 0.257], [-5.036, 0.0, 0.257], [-1.259, 6.541, 0.257], [-2.518, 0.0, 1.799], [-3.777, 2.18, 1.799], [-1.259, 2.18, 1.799], [-2.518, 4.361, 1.799], [-3.777, -2.18, 1.799], [-5.036, 0.0, 1.799], [-1.259, 6.541, 1.799], [-1.259, 0.727, 2.313], [-2.518, 2.907, 2.313], [-5.036, -1.454, 2.313], [-1.259, 5.088, 2.313], [-2.518, -1.454, 2.313], [-3.777, 0.727, 2.313], [-5.036, 2.907, 2.313], [-1.264, 0.73, 3.854], [-2.52, 2.907, 3.857], [-5.039, -1.458, 3.856], [-1.26, 5.087, 3.853], [-2.522, -1.45, 3.853], [-3.78, 0.725, 3.857], [-5.04, 2.907, 3.854], [-3.782, 3.636, 4.365], [-5.039, 1.454, 4.369], [-2.522, 1.455, 4.372], [-5.04, -2.91, 4.37], [-1.26, -0.727, 4.364], [-3.782, -0.729, 4.368], [-1.26, 3.635, 4.367], [-5.03, 1.454, 5.911], [-3.781, 3.635, 5.909], [-5.033, -2.904, 5.909], [-1.26, -0.727, 5.908], [-2.517, 1.453, 5.912], [-3.775, -0.726, 5.907], [-1.255, 3.63, 5.906], [-2.518, 0.002, 6.423], [-3.773, 2.182, 6.422], [-5.033, -0.003, 6.416], [-6.291, 2.181, 6.417], [-3.781, -2.176, 6.422], [-1.256, 2.181, 6.42], [-2.516, 4.356, 6.42], [-6.293, 2.182, 7.961], [-2.52, 0.001, 7.963], [-2.52, 4.362, 7.962], [-5.034, -0.003, 7.964], [-3.775, 2.181, 7.964], [-1.258, 2.187, 7.967], [-3.784, -2.178, 7.969], [-1.258, 5.082, 8.468], [-2.526, -1.452, 8.466], [-1.256, 0.733, 8.466], [-5.037, 2.908, 8.472], [-3.775, 0.725, 8.474], [-2.518, 2.913, 8.472], [-5.037, -1.452, 8.494], [-2.524, -1.448, 10.012], [-1.261, 5.08, 10.015], [-1.252, 0.729, 10.013], [-5.038, 2.903, 10.025], [-2.512, 2.917, 10.025], [-3.768, 0.723, 10.028], [-5.034, -1.456, 10.126], [-1.259, -0.727, 10.494], [-3.784, 3.633, 10.5], [-2.512, 1.465, 10.504], [-5.029, 1.444, 10.501], [-1.272, 3.641, 10.552], [-3.76, -0.716, 10.55], [-5.029, -2.93, 10.545], [-5.153, 1.258, 12.38], [-3.88, 3.829, 12.38], [-2.292, 1.441, 12.382], [-1.257, -0.731, 12.4], [-1.454, 3.717, 12.913], [-3.6, -0.603, 12.912], [-5.012, -3.127, 12.912], [-3.775, 2.176, 14.003], [-1.404, 1.942, 14.861], [-5.164, 0.234, 14.862], [-3.505, -2.193, 14.862], [-2.406, 4.07, 15.642], [-2.826, 0.041, 15.642], [-4.844, -4.124, 15.644], [-3.779, 2.176, 16.549], [-5.037, -1.46, 16.75], [-2.676, -1.621, 17.472], [-1.045, 5.023, 17.473], [-1.321, 0.935, 17.474], [-3.672, 0.503, 18.353], [-5.283, 2.916, 18.355], [-2.386, 3.103, 18.356], [-5.039, -1.461, 19.236], [-1.261, -0.735, 19.356], [-5.231, 1.235, 20.176], [-2.245, 1.381, 20.178], [-3.865, 3.898, 20.179], [-4.971, -3.157, 21.057], [-1.51, 3.684, 21.058], [-3.607, -0.552, 21.058]]}, "structure_relaxed_in_r2scan": {"lattice_angstrom": [[-1.259, 6.541, 0.0], [-5.035, -4.361, 0.0], [-0.013, -2.916, 34.579]], "species": ["Si", "Rh", "Si", "Si", "Si", "Rh", "Rh", "Rh", "Si", "Rh", "C", "C", "C", "C", "C", "C", "C", "C", "C", "C", "C", "C", "C", "C", "C", "C", "C", "C", "C", "C", "C", "C", "C", "C", "C", "C", "C", "C", "C", "C", "C", "C", "C", "C", "C", "C", "C", "C", "C", "C", "C", "C", "C", "C", "C", "C", "C", "C", "C", "C", "C", "C", "C", "C", "C", "C", "C", "C", "C", "C", "C", "C", "C", "C", "C", "C", "C", "C", "C", "C", "C", "C", "C", "C", "C", "C", "C", "C", "C", "C", "C", "C", "C", "C", "C", "C", "C", "C", "C", "C", "C", "C", "C", "C", "C", "C", "C", "C", "C", "C", "C", "C", "C", "C", "C", "C", "C", "C", "C", "C", "C", "C", "C", "C", "C", "C", "C", "C", "C", "C", "C", "C", "C", "C", "C", "C", "C", "C", "C", "C", "C", "C", "C", "C", "C", "C", "C", "C", "C", "C", "Si", "Si", "Si", "Si", "Rh", "Rh", "Rh", "Rh", "Si", "Si", "Si", "Rh", "Rh", "Rh", "Si", "Rh", "Si", "Si", "Si", "Rh", "Rh", "Rh", "Si", "Rh", "Si", "Si", "Si", "Rh", "Rh", "Rh"], "cartesian_positions_angstrom": [[-1.259, 2.208, -12.596], [-2.51, -1.419, -12.67], [-1.486, 4.895, -11.613], [-3.479, 0.662, -11.605], [-5.101, 3.226, -11.621], [-1.129, 0.534, -10.784], [-2.766, 2.92, -10.788], [-4.916, -1.226, -10.776], [-2.522, -1.439, -10.289], [-5.042, 1.473, -10.0], [-1.267, 0.716, -8.565], [-2.544, 2.92, -8.565], [-5.031, -1.437, -8.562], [-2.531, -1.452, -8.43], [-1.25, 5.109, -8.38], [-5.045, 2.897, -8.374], [-3.8, 0.737, -8.372], [-5.053, -2.899, -8.072], [-2.521, 1.466, -8.077], [-1.266, 3.634, -8.075], [-1.264, -0.714, -7.991], [-3.78, 3.628, -7.986], [-3.797, -0.724, -7.986], [-5.04, 1.462, -7.894], [-5.041, -2.908, -6.45], [-2.522, 1.453, -6.452], [-1.268, 3.63, -6.45], [-1.261, -0.725, -6.418], [-3.78, 3.626, -6.415], [-3.788, -0.732, -6.416], [-5.039, 1.455, -6.343], [-1.263, 2.178, -5.941], [-2.524, 0.003, -5.924], [-2.522, 4.354, -5.917], [-3.786, -2.186, -5.921], [-3.772, 2.179, -5.906], [-0.009, 0.006, -5.909], [-5.042, -0.01, -5.907], [-1.262, 2.174, -4.379], [-2.515, 4.358, -4.366], [-2.519, -0.0, -4.376], [-3.779, -2.187, -4.373], [-3.771, 2.177, -4.362], [-0.004, 0.0, -4.367], [-5.042, -0.009, -4.363], [-5.037, -1.463, -3.858], [-1.258, 5.087, -3.852], [-3.778, 0.72, -3.856], [-5.035, 2.902, -3.856], [-1.259, 0.723, -3.856], [-2.514, 2.903, -3.857], [-2.519, -1.456, -3.864], [-5.036, -1.454, -2.313], [-1.259, 5.088, -2.313], [-3.777, 0.727, -2.313], [-5.036, 2.907, -2.313], [-1.259, 0.727, -2.313], [-2.518, 2.907, -2.313], [-2.518, -1.454, -2.313], [-3.777, -0.727, -1.799], [-5.036, 1.454, -1.799], [-2.518, 1.454, -1.799], [-3.777, 3.634, -1.799], [-5.036, -2.907, -1.799], [-1.259, 3.634, -1.799], [-1.259, -0.727, -1.799], [-3.777, -0.727, -0.257], [-5.036, 1.454, -0.257], [-2.518, 1.454, -0.257], [-3.777, 3.634, -0.257], [-5.036, -2.907, -0.257], [-1.259, 3.634, -0.257], [-1.259, -0.727, -0.257], [-2.518, 0.0, 0.257], [-3.777, 2.18, 0.257], [-1.259, 2.18, 0.257], [-2.518, 4.361, 0.257], [-3.777, -2.18, 0.257], [-5.036, 0.0, 0.257], [-1.259, 6.541, 0.257], [-2.518, 0.0, 1.799], [-3.777, 2.18, 1.799], [-1.259, 2.18, 1.799], [-2.518, 4.361, 1.799], [-3.777, -2.18, 1.799], [-5.036, 0.0, 1.799], [-1.259, 6.541, 1.799], [-1.259, 0.727, 2.313], [-2.518, 2.907, 2.313], [-5.036, -1.454, 2.313], [-1.259, 5.088, 2.313], [-2.518, -1.454, 2.313], [-3.777, 0.727, 2.313], [-5.036, 2.907, 2.313], [-1.261, 0.729, 3.851], [-2.519, 2.905, 3.854], [-5.037, -1.452, 3.856], [-1.263, 5.087, 3.857], [-2.523, -1.452, 3.856], [-3.779, 0.725, 3.851], [-5.034, 2.908, 3.854], [-3.776, 3.635, 4.366], [-5.035, 1.451, 4.363], [-2.52, 1.452, 4.363], [-5.037, -2.908, 4.363], [-1.261, -0.723, 4.362], [-3.781, -0.725, 4.365], [-1.262, 3.634, 4.367], [-5.03, 1.455, 5.907], [-3.771, 3.634, 5.907], [-5.034, -2.907, 5.904], [-1.254, -0.727, 5.903], [-2.514, 1.457, 5.906], [-3.771, -0.729, 5.905], [-1.252, 3.635, 5.909], [-2.511, 0.003, 6.418], [-3.771, 2.183, 6.423], [-5.027, -0.002, 6.42], [-6.29, 2.179, 6.418], [-3.774, -2.182, 6.415], [-1.253, 2.183, 6.419], [-2.514, 4.363, 6.415], [-6.29, 2.181, 7.957], [-2.512, 0.003, 7.96], [-2.519, 4.36, 7.958], [-5.029, -0.005, 7.975], [-3.772, 2.181, 7.968], [-1.254, 2.184, 7.97], [-3.78, -2.182, 7.964], [-1.259, 5.082, 8.463], [-2.526, -1.448, 8.463], [-1.246, 0.729, 8.466], [-5.038, 2.905, 8.465], [-3.766, 0.726, 8.47], [-2.513, 2.912, 8.47], [-5.032, -1.459, 8.496], [-2.517, -1.451, 10.014], [-1.262, 5.078, 10.012], [-1.247, 0.726, 10.017], [-5.037, 2.902, 10.024], [-2.507, 2.912, 10.028], [-3.764, 0.718, 10.027], [-5.028, -1.458, 10.122], [-1.256, -0.729, 10.489], [-3.78, 3.627, 10.497], [-2.511, 1.461, 10.499], [-5.024, 1.44, 10.493], [-1.262, 3.634, 10.555], [-3.764, -0.72, 10.55], [-5.025, -2.922, 10.55], [-5.176, 1.249, 12.356], [-3.897, 3.853, 12.36], [-2.28, 1.448, 12.372], [-1.259, -0.727, 12.397], [-1.48, 3.716, 12.902], [-3.59, -0.571, 12.916], [-4.99, -3.15, 12.924], [-3.818, 2.174, 14.013], [-1.43, 1.942, 14.862], [-5.208, 0.251, 14.861], [-3.535, -2.19, 14.864], [-2.451, 4.052, 15.677], [-2.878, 0.077, 15.668], [-4.843, -4.124, 15.702], [-3.803, 2.183, 16.567], [-5.072, -1.434, 16.76], [-2.688, -1.599, 17.476], [-1.063, 5.046, 17.484], [-1.338, 0.964, 17.48], [-3.676, 0.495, 18.367], [-5.286, 2.958, 18.374], [-2.388, 3.12, 18.367], [-5.05, -1.451, 19.263], [-1.268, -0.708, 19.372], [-5.239, 1.281, 20.19], [-2.245, 1.399, 20.202], [-3.869, 3.934, 20.2], [-4.964, -3.132, 21.084], [-1.52, 3.701, 21.072], [-3.628, -0.502, 21.056]]}}, {"contact_face": "(111)", "contact_strains_percent": [0.6, 0.6], "area_angstrom2": 38.4, "formula": "C140Rh20Si20", "electron_barrier_eV": 4.49, "hole_barrier_eV": 0.8, "interface_energy_J_per_m2": 3.3, "rough_electron_barriers_at_the_semiconductors_upper_and_lower_faces_from_the_field_in_its_middle_eV": [4.85, 4.14], "k_mesh": [6, 6, 1], "largest_force_eV_per_angstrom": 0.321, "relaxation_settled": true, "thickest_mixed_layer_angstrom": 0.0, "contact_atoms": 40, "contact_atoms_over_3.6_angstrom_from_the_semiconductors": 25, "structure_from_the_learned_potential": {"lattice_angstrom": [[-1.259, 6.541, 0.0], [-5.035, -4.361, 0.0], [1.265, -2.2, 34.55]], "species": ["Si", "Rh", "Si", "Si", "Si", "Rh", "Rh", "Rh", "Si", "Rh", "C", "C", "C", "C", "C", "C", "C", "C", "C", "C", "C", "C", "C", "C", "C", "C", "C", "C", "C", "C", "C", "C", "C", "C", "C", "C", "C", "C", "C", "C", "C", "C", "C", "C", "C", "C", "C", "C", "C", "C", "C", "C", "C", "C", "C", "C", "C", "C", "C", "C", "C", "C", "C", "C", "C", "C", "C", "C", "C", "C", "C", "C", "C", "C", "C", "C", "C", "C", "C", "C", "C", "C", "C", "C", "C", "C", "C", "C", "C", "C", "C", "C", "C", "C", "C", "C", "C", "C", "C", "C", "C", "C", "C", "C", "C", "C", "C", "C", "C", "C", "C", "C", "C", "C", "C", "C", "C", "C", "C", "C", "C", "C", "C", "C", "C", "C", "C", "C", "C", "C", "C", "C", "C", "C", "C", "C", "C", "C", "C", "C", "C", "C", "C", "C", "C", "C", "C", "C", "C", "C", "Si", "Si", "Si", "Si", "Rh", "Rh", "Rh", "Rh", "Si", "Si", "Si", "Rh", "Rh", "Rh", "Si", "Rh", "Si", "Si", "Si", "Rh", "Rh", "Rh", "Si", "Rh", "Si", "Si", "Si", "Rh", "Rh", "Rh"], "cartesian_positions_angstrom": [[-1.261, 5.091, -14.65], [-3.78, -2.175, -14.714], [-4.093, 2.273, -13.684], [-2.44, -0.312, -13.681], [-1.024, 2.409, -13.68], [-4.786, -0.013, -12.813], [-0.115, 0.229, -12.813], [-2.659, 4.153, -12.814], [-3.778, -2.18, -12.345], [-2.522, 1.459, -12.13], [-5.034, -4.342, -10.596], [-5.027, -0.002, -10.594], [-2.526, 4.355, -10.598], [-3.777, -2.175, -10.496], [-2.516, 0.053, -10.453], [-1.303, 2.17, -10.456], [-3.739, 2.152, -10.454], [-1.262, 5.093, -10.136], [-5.056, -1.448, -10.071], [-5.023, 2.893, -10.074], [-2.504, -1.432, -10.077], [-1.248, 0.731, -10.005], [-2.526, 2.919, -10.003], [-3.786, 0.721, -9.998], [-1.26, 5.094, -8.501], [-5.045, -1.454, -8.477], [-5.028, 2.906, -8.478], [-2.519, -1.444, -8.48], [-1.25, 0.724, -8.449], [-2.519, 2.92, -8.45], [-3.785, 0.719, -8.444], [-1.259, 3.643, -7.97], [-5.031, -2.908, -7.959], [-3.774, 3.644, -7.956], [-1.258, -0.732, -7.959], [-3.784, -0.73, -7.962], [-5.041, 1.453, -7.97], [-2.519, 1.455, -7.952], [-1.262, 3.643, -6.424], [-5.036, -2.91, -6.415], [-3.782, 3.632, -6.411], [-1.259, -0.729, -6.414], [-2.515, 1.45, -6.418], [-3.777, -0.731, -6.419], [-5.042, 1.456, -6.422], [-2.52, -0.002, -5.907], [-3.776, 2.174, -5.903], [-1.259, 2.186, -5.91], [-2.52, 4.363, -5.903], [-5.038, 0.001, -5.909], [-0.003, -0.002, -5.905], [-3.782, -2.182, -5.899], [-2.518, -0.003, -4.368], [-3.782, 2.178, -4.362], [-2.521, 4.363, -4.364], [-1.255, 2.181, -4.368], [-5.03, 0.0, -4.367], [0.001, -0.003, -4.366], [-3.777, -2.181, -4.361], [-5.035, -1.454, -3.849], [-1.257, 5.085, -3.853], [-3.774, 0.726, -3.848], [-5.039, 2.908, -3.851], [-1.258, 0.726, -3.855], [-2.518, 2.907, -3.854], [-2.521, -1.454, -3.847], [-5.036, -1.454, -2.313], [-1.259, 5.088, -2.313], [-3.777, 0.727, -2.313], [-5.036, 2.907, -2.313], [-1.259, 0.727, -2.313], [-2.518, 2.907, -2.313], [-2.518, -1.454, -2.313], [-3.777, -0.727, -1.799], [-5.036, 1.454, -1.799], [-2.518, 1.454, -1.799], [-3.777, 3.634, -1.799], [-5.036, -2.907, -1.799], [-1.259, 3.634, -1.799], [-1.259, -0.727, -1.799], [-3.777, -0.727, -0.257], [-5.036, 1.454, -0.257], [-2.518, 1.454, -0.257], [-3.777, 3.634, -0.257], [-5.036, -2.907, -0.257], [-1.259, 3.634, -0.257], [-1.259, -0.727, -0.257], [-2.518, 0.0, 0.257], [-3.777, 2.18, 0.257], [-1.259, 2.18, 0.257], [-2.518, 4.361, 0.257], [-3.777, -2.18, 0.257], [-5.036, 0.0, 0.257], [-1.259, 6.541, 0.257], [-2.518, 0.0, 1.799], [-3.777, 2.18, 1.799], [-1.259, 2.18, 1.799], [-2.518, 4.361, 1.799], [-3.777, -2.18, 1.799], [-5.036, 0.0, 1.799], [-1.259, 6.541, 1.799], [-1.259, 0.727, 2.313], [-2.518, 2.907, 2.313], [-5.036, -1.454, 2.313], [-1.259, 5.088, 2.313], [-2.518, -1.454, 2.313], [-3.777, 0.727, 2.313], [-5.036, 2.907, 2.313], [-1.254, 0.725, 3.854], [-2.514, 2.904, 3.85], [-5.035, -1.457, 3.851], [-1.254, 5.086, 3.855], [-2.512, -1.457, 3.847], [-3.774, 0.725, 3.851], [-5.032, 2.908, 3.856], [-3.768, 3.634, 4.364], [-1.258, -0.73, 4.363], [-5.031, 1.456, 4.369], [-2.515, 1.45, 4.365], [-1.258, 3.629, 4.368], [-3.772, -0.731, 4.362], [-5.032, -2.908, 4.368], [-5.042, 1.463, 5.911], [-1.258, -0.723, 5.904], [-3.775, 3.636, 5.906], [-2.521, 1.456, 5.906], [-3.778, -0.725, 5.91], [-1.266, 3.639, 5.907], [-5.045, -2.908, 5.908], [-5.044, 0.008, 6.409], [-3.778, -2.183, 6.407], [-3.779, 2.183, 6.414], [-1.265, 2.182, 6.41], [-2.519, 4.373, 6.41], [-1.271, 6.543, 6.413], [-2.512, -0.001, 6.415], [-5.037, 0.002, 7.957], [-3.774, -2.185, 7.957], [-1.261, 2.176, 7.956], [-3.776, 2.181, 7.961], [-2.521, 4.371, 7.984], [-1.271, 6.537, 7.984], [-2.508, -0.006, 7.99], [-5.037, -1.455, 8.431], [-5.046, 2.898, 8.451], [-2.517, 2.918, 8.45], [-3.766, 0.721, 8.445], [-1.265, 0.735, 8.48], [-2.524, -1.462, 8.478], [-1.252, 5.088, 8.477], [-5.256, 2.916, 10.332], [-2.391, 3.089, 10.331], [-3.672, 0.522, 10.328], [-5.033, -1.458, 10.344], [-1.286, 0.93, 10.849], [-1.062, 5.005, 10.848], [-2.682, -1.587, 10.85], [-3.773, 2.174, 11.955], [-4.89, -4.14, 12.8], [-2.789, 0.002, 12.801], [-2.383, 4.112, 12.801], [-3.469, -2.231, 13.582], [-1.447, 1.928, 13.583], [-5.149, 0.279, 13.584], [-3.775, 2.172, 14.492], [-1.256, -0.736, 14.69], [-4.97, -3.134, 15.411], [-1.475, 3.679, 15.414], [-3.617, -0.578, 15.414], [-2.273, 1.426, 16.297], [-5.171, 1.242, 16.298], [-3.88, 3.842, 16.298], [-1.256, -0.74, 17.178], [-5.031, -1.466, 17.296], [-3.687, 0.439, 18.113], [-5.314, 2.957, 18.114], [-2.319, 3.106, 18.116], [-1.012, 5.009, 19.006], [-2.694, -1.647, 19.006], [-1.324, 0.957, 19.005]]}, "structure_relaxed_in_r2scan": {"lattice_angstrom": [[-1.259, 6.541, 0.0], [-5.035, -4.361, 0.0], [1.281, -2.195, 34.578]], "species": ["Si", "Rh", "Si", "Si", "Si", "Rh", "Rh", "Rh", "Si", "Rh", "C", "C", "C", "C", "C", "C", "C", "C", "C", "C", "C", "C", "C", "C", "C", "C", "C", "C", "C", "C", "C", "C", "C", "C", "C", "C", "C", "C", "C", "C", "C", "C", "C", "C", "C", "C", "C", "C", "C", "C", "C", "C", "C", "C", "C", "C", "C", "C", "C", "C", "C", "C", "C", "C", "C", "C", "C", "C", "C", "C", "C", "C", "C", "C", "C", "C", "C", "C", "C", "C", "C", "C", "C", "C", "C", "C", "C", "C", "C", "C", "C", "C", "C", "C", "C", "C", "C", "C", "C", "C", "C", "C", "C", "C", "C", "C", "C", "C", "C", "C", "C", "C", "C", "C", "C", "C", "C", "C", "C", "C", "C", "C", "C", "C", "C", "C", "C", "C", "C", "C", "C", "C", "C", "C", "C", "C", "C", "C", "C", "C", "C", "C", "C", "C", "C", "C", "C", "C", "C", "C", "Si", "Si", "Si", "Si", "Rh", "Rh", "Rh", "Rh", "Si", "Si", "Si", "Rh", "Rh", "Rh", "Si", "Rh", "Si", "Si", "Si", "Rh", "Rh", "Rh", "Si", "Rh", "Si", "Si", "Si", "Rh", "Rh", "Rh"], "cartesian_positions_angstrom": [[-1.265, 5.069, -14.635], [-3.786, -2.205, -14.729], [-4.097, 2.265, -13.655], [-2.449, -0.332, -13.673], [-1.014, 2.402, -13.66], [-4.78, 0.017, -12.836], [-0.15, 0.203, -12.83], [-2.637, 4.128, -12.825], [-3.777, -2.182, -12.361], [-2.512, 1.446, -12.075], [-5.045, -4.352, -10.6], [-5.03, 0.001, -10.603], [-2.53, 4.358, -10.601], [-3.779, -2.181, -10.515], [-2.522, 0.031, -10.44], [-1.285, 2.17, -10.444], [-3.748, 2.172, -10.436], [-1.263, 5.088, -10.13], [-5.05, -1.448, -10.09], [-5.033, 2.892, -10.093], [-2.514, -1.44, -10.089], [-1.253, 0.724, -10.014], [-2.515, 2.925, -10.011], [-3.791, 0.725, -10.018], [-1.263, 5.098, -8.51], [-5.048, -1.446, -8.492], [-5.038, 2.904, -8.493], [-2.517, -1.45, -8.492], [-1.256, 0.722, -8.446], [-2.516, 2.916, -8.446], [-3.783, 0.73, -8.447], [-1.259, 3.648, -7.979], [-5.038, -2.902, -7.976], [-3.779, 3.633, -7.974], [-1.264, -0.73, -7.977], [-3.779, -0.725, -7.978], [-5.04, 1.458, -7.978], [-2.517, 1.456, -7.955], [-1.256, 3.648, -6.429], [-5.038, -2.904, -6.423], [-3.779, 3.635, -6.421], [-1.258, -0.73, -6.427], [-2.517, 1.457, -6.417], [-3.781, -0.73, -6.424], [-5.042, 1.453, -6.426], [-2.518, 0.0, -5.919], [-3.78, 2.178, -5.911], [-1.261, 2.193, -5.915], [-2.517, 4.362, -5.909], [-5.035, 0.004, -5.906], [-0.002, -0.0, -5.913], [-3.779, -2.182, -5.905], [-2.514, -0.001, -4.374], [-3.78, 2.184, -4.366], [-2.523, 4.364, -4.366], [-1.258, 2.181, -4.37], [-5.033, 0.002, -4.363], [-0.001, -0.002, -4.369], [-3.779, -2.181, -4.361], [-5.037, -1.452, -3.853], [-1.26, 5.086, -3.855], [-3.77, 0.727, -3.857], [-5.039, 2.906, -3.853], [-1.258, 0.727, -3.856], [-2.517, 2.908, -3.857], [-2.521, -1.45, -3.853], [-5.036, -1.454, -2.313], [-1.259, 5.088, -2.313], [-3.777, 0.727, -2.313], [-5.036, 2.907, -2.313], [-1.259, 0.727, -2.313], [-2.518, 2.907, -2.313], [-2.518, -1.454, -2.313], [-3.777, -0.727, -1.799], [-5.036, 1.454, -1.799], [-2.518, 1.454, -1.799], [-3.777, 3.634, -1.799], [-5.036, -2.907, -1.799], [-1.259, 3.634, -1.799], [-1.259, -0.727, -1.799], [-3.777, -0.727, -0.257], [-5.036, 1.454, -0.257], [-2.518, 1.454, -0.257], [-3.777, 3.634, -0.257], [-5.036, -2.907, -0.257], [-1.259, 3.634, -0.257], [-1.259, -0.727, -0.257], [-2.518, 0.0, 0.257], [-3.777, 2.18, 0.257], [-1.259, 2.18, 0.257], [-2.518, 4.361, 0.257], [-3.777, -2.18, 0.257], [-5.036, 0.0, 0.257], [-1.259, 6.541, 0.257], [-2.518, 0.0, 1.799], [-3.777, 2.18, 1.799], [-1.259, 2.18, 1.799], [-2.518, 4.361, 1.799], [-3.777, -2.18, 1.799], [-5.036, 0.0, 1.799], [-1.259, 6.541, 1.799], [-1.259, 0.727, 2.313], [-2.518, 2.907, 2.313], [-5.036, -1.454, 2.313], [-1.259, 5.088, 2.313], [-2.518, -1.454, 2.313], [-3.777, 0.727, 2.313], [-5.036, 2.907, 2.313], [-1.258, 0.729, 3.856], [-2.518, 2.909, 3.855], [-5.034, -1.451, 3.854], [-1.256, 5.087, 3.855], [-2.518, -1.454, 3.854], [-3.778, 0.73, 3.853], [-5.034, 2.906, 3.854], [-3.776, 3.634, 4.37], [-1.258, -0.727, 4.362], [-5.035, 1.455, 4.372], [-2.52, 1.453, 4.369], [-1.258, 3.633, 4.372], [-3.775, -0.723, 4.369], [-5.032, -2.905, 4.367], [-5.037, 1.457, 5.916], [-1.254, -0.727, 5.906], [-3.77, 3.636, 5.915], [-2.515, 1.448, 5.914], [-3.771, -0.726, 5.916], [-1.26, 3.634, 5.918], [-5.035, -2.911, 5.913], [-5.037, 0.005, 6.421], [-3.769, -2.182, 6.42], [-3.774, 2.18, 6.426], [-1.258, 2.173, 6.421], [-2.514, 4.372, 6.428], [-1.266, 6.538, 6.429], [-2.504, -0.008, 6.428], [-5.036, 0.0, 7.972], [-3.776, -2.184, 7.974], [-1.254, 2.176, 7.973], [-3.772, 2.179, 7.978], [-2.515, 4.378, 8.005], [-1.273, 6.535, 8.008], [-2.506, -0.012, 8.007], [-5.033, -1.453, 8.448], [-5.046, 2.897, 8.456], [-2.511, 2.922, 8.451], [-3.765, 0.716, 8.453], [-1.265, 0.735, 8.5], [-2.525, -1.467, 8.497], [-1.245, 5.086, 8.503], [-5.274, 2.922, 10.332], [-2.366, 3.11, 10.317], [-3.66, 0.5, 10.32], [-5.033, -1.455, 10.364], [-1.315, 0.965, 10.86], [-1.034, 5.018, 10.836], [-2.691, -1.617, 10.851], [-3.73, 2.184, 11.987], [-4.859, -4.135, 12.81], [-2.748, 0.011, 12.815], [-2.349, 4.103, 12.812], [-3.398, -2.239, 13.61], [-1.433, 1.912, 13.649], [-5.129, 0.302, 13.616], [-3.746, 2.169, 14.52], [-1.216, -0.753, 14.778], [-4.954, -3.149, 15.438], [-1.446, 3.666, 15.44], [-3.601, -0.595, 15.432], [-2.248, 1.435, 16.322], [-5.128, 1.192, 16.311], [-3.917, 3.85, 16.316], [-1.24, -0.744, 17.232], [-5.024, -1.486, 17.383], [-3.678, 0.412, 18.146], [-5.305, 2.948, 18.15], [-2.307, 3.073, 18.142], [-0.99, 5.037, 19.023], [-2.643, -1.707, 19.012], [-1.35, 0.924, 19.041]]}}], "notes_on_the_results": {"notes": ["at hole barriers under 0.59 eV the Fermi level is inside r²SCAN's own valence band, whose holes may hold the barrier up"]}, "run_times": ["structure search with the learned potential PET-MAD, 3 runs (177 to 180 atoms): 945 to 1,411 s each on 16 vCPUs (AMD EPYC, Intel Xeon).", "r²SCAN relaxation in our DFT code, 2 runs (180 atoms): 111 to 164 s each on 16 vCPUs (AMD EPYC).", "r²SCAN single point in our DFT code (180 atoms): 1,271 s on 16 vCPUs (Intel Xeon).", "r²SCAN single point in our DFT code (180 atoms): 165 s on 16 vCPUs (AMD EPYC)."]}